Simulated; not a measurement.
{"formula": "Sr3Ga3Ge2TaO14", "space_group": "P321", "property": "effective masses", "method": {"name": "r²SCAN without spin–orbit coupling or phonons, as the bare bands' conductivity masses, averaged over each edge's carriers at 300 K", "program": "The DFT code and BoltzTraP2 26.3.1"}, "notes": ["A carrier's mass is the harmonic mean over directions.", "The distance to the next band is the least at one k-point, among the states within 0.1 eV of the edge.", "Coordinates of k are in the reciprocal axes of the conventional cell.", "The remaining notes are on the crystal's structure and ground state.", "In a wide-gap oxide of Ti, V, Nb, Ta, Mo or W, the gap in r²SCAN is typically 0 to 15% below the measured edge of absorption, by our tests."], "caution": "Some of these results are doubtful; see the notes after them.", "structure": {"cell": {"a": 8.396, "c": 5.117}, "sites": [["Sr", "3e", 0.4247, 0, 0], ["Ga", "3f", 0.7516, 0, 0.5], ["Ge", "2d", "1/3", "2/3", 0.4689], ["Ta", "1a", 0, 0, 0], ["O", "2d", "1/3", "2/3", 0.804], ["O", "6g", 0.0905, 0.2183, 0.7674], ["O", "6g", 0.1588, 0.695, 0.3204]], "relaxed_in": "r²SCAN", "starting_structure": "a calculated one from the Materials Cloud three-dimensional crystals database, as copied in the data set Massive Atomic Diversity"}, "values": {"electron_mass_mₑ": 0.47, "electron_masses_by_direction_mₑ": {"in the ab plane": 0.56, "along c": 0.36}, "electron_density_of_states_mass_mₑ": 0.47, "effective_density_of_conduction_states_at_300_K_per_cm3": 8.1e+18, "conduction_bottom_at": "Γ", "distance_to_the_next_conduction_band_eV": 0.87, "hole_mass_mₑ": 5.0, "hole_masses_by_direction_mₑ": {"in the ab plane": 18, "along c": 2.1}, "hole_density_of_states_mass_mₑ": 10, "effective_density_of_valence_states_at_300_K_per_cm3": 8.1e+20, "valence_top_at": "near k = (0, 0, 0.38)", "distance_to_the_next_valence_band_eV": 0.0}, "ground_state": {"method": "r²SCAN", "program": "dft", "energy_above_hull_meV_per_atom": 0, "magnetic_order": "none"}, "notes_on_the_results": {"on_the_method": {"known_error": "We have no test on bands as narrow as its holes', whose masses depend strongly on the functional, and whose real carriers often hop as small polarons, while in our tests the electrons' masses of 12 semiconductors were 8% off HSE06's."}}, "run_times": {"this_property": ["r²SCAN single point with band energies, 6 runs (23 atoms, 36 k-points): from 14 s (bands at 31 k-points) to 71 s (bands at 320 k-points) on 16 vCPUs (AMD EPYC), summing to 4.1 min.", "BoltzTraP2, band interpolation and Boltzmann transport (23 atoms, 8 bands, 477 irreducible k-points): 23 s on 4 vCPUs (AMD EPYC).", "Together these used 67 vCPU-minutes."]}}